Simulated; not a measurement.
{"formula": "CsNdHgSe3", "space_group": "Cmcm", "property": "refractive index and optical absorption", "method": {"name": "r²SCAN+rVV10 by independent particles, moved to HSE06's gap, without excitons, local fields, phonons or spin–orbit coupling", "program": "our DFT code"}, "notes": ["If p, d or f levels of Hg form a band edge, spin–orbit coupling mixes them, which can shrink the spread between polarisations. The 4f electrons of Nd are held in the core, so every transition from or to them is missing, and the real crystal can absorb light below these onsets.", "The onsets share the error of HSE06's gap. In our tests on six semiconductors with 4f electrons in the core, HSE06's gap was narrower than the measured one, mostly an edge of absorption, by 0.35 eV on average and by up to 0.6.", "The remaining notes are on the crystal's structure and ground state.", "Nd is calculated as trivalent, with its 4f electrons held in the core, so their moment and levels are left out. Its PAW file is pslibrary's, regenerated with an added f projector that was set by agreement with VASP.", "The gap in r²SCAN+rVV10 is typically 20 to 30% too narrow, by our tests.", "With spin–orbit coupling a gap in r²SCAN+rVV10 is usually too narrow, so it needn't be nearer the real one than the gap without.", "The ground state's values with spin–orbit coupling are our DFT code's without it, plus the changes that VASP finds in r²SCAN, since our DFT code can't add it with our PAW files that hold 4f electrons in the core."], "caution": "Some of these results are doubtful; see the notes after them.", "values": {"refractive_index_at_long_wavelengths": 2.44, "electronic_permittivity": 5.96, "refractive_index_at_589_nm": 2.67, "refractive_index_at_589_nm_by_polarisation": {"along a": 2.7, "along b": 2.53, "along c": 2.78}, "birefringence_at_long_wavelengths": 0.182, "birefringence_at_589_nm": 0.251, "abbe_number": null, "onset_of_direct_absorption_at_1_per_μm_eV": 2.38, "onset_above_band_gap_eV": 0.11, "onset_of_direct_absorption_at_10_per_μm_eV": 3.16, "direct_absorption_at_589_nm_per_μm": 0, "efficiency_of_an_ideal_solar_cell_0.5_μm_thick_by_direct_absorption_percent": 14.8}, "structure": {"cell": {"a": 4.34, "b": 15.773, "c": 11.267}, "sites": [["Cs", "4c", 0, 0.2567, 0.25], ["Nd", "4a", 0, 0, 0], ["Hg", "4c", 0, 0.5461, 0.25], ["Se", "4c", 0, 0.9381, 0.25], ["Se", "8f", 0, 0.3742, 0.5471]], "relaxed_in": "r²SCAN+rVV10", "starting_structure": "a measured one from the Crystallography Open Database"}, "ground_state": {"method": "r²SCAN+rVV10", "program": "our DFT code", "energy_above_hull_meV_per_atom": 0, "magnetic_order_without_4f_moments": "none"}, "notes_on_the_results": {"notes": ["Every transition is moved up by 0.53 eV, which makes the least direct gap 2.27 eV, as in HSE06. That is also its band gap.", "The transition across r²SCAN+rVV10's least direct gap, at Γ, is allowed: its Kane energy 2|p|²/m is 1.68 eV, as a mean over polarisations (5.0 along a, 0.00 along b and 0.00 along c). Another strong transition lies only 0.12 eV higher, and isn't counted.", "Some polarisation reaches 1 per μm at 2.29 eV, and at 2.42 eV all of them do, a spread of 0.12 eV. By axis, it is first reached at 2.29 eV along a, 2.42 eV along b and 2.41 eV along c.", "Up to 9 eV, the mean ε₂, smoothed, has peaks of 9.8 at 4.2 eV and 7.2 at 6.2 eV.", "The mean index rises by 0.2447 from 656 to 486 nm, for an Abbe number of 6.8, which doesn't count, since the crystal absorbs at or near those wavelengths.", "Sunlight (AM1.5G) offers 9.4 mA/cm² above the band gap of 2.27 eV, of which a film 500 nm thick on a mirror, with no reflection at its front, absorbs 8.2. With only the radiative loss of a perfect absorber with that gap, a film's efficiency would be 14.8%.", "Spin–orbit coupling, which is left out, narrows the least direct gap by an estimated 0.11 eV, and may move the onsets by as much.", "The remaining notes are on the crystal's structure and ground state.", "The ground state's band edges weren't searched for again with spin–orbit coupling, so its gap with that may be too wide."], "on_the_method": {"known_error": "We have no test with 4f electrons held in the core, and in our tests on 54 other crystals with direct gaps over 1.2 eV, it missed the refractive index measured below the gap by 3% on average."}}, "run_times": {"this_property": ["Our DFT code, HSE06 single point with band energies (12 atoms, 24 k-points, bands at 2 k-points): 2.4 min on 16 vCPUs (AMD EPYC).", "Our DFT code, r²SCAN+rVV10 single point with independent-particle optics, 2 runs (12 atoms, 81 k-points): 43 s (1 k-point for the optics, 34 empty bands) and 11 min (77 empty bands) on 4 vCPUs (AMD EPYC).", "Together these used 86 vCPU-minutes."]}}